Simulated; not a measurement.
{"formula": "LiBaB9O15", "space_group": "R-3c", "property": "relaxed structure and ground state", "method": {"name": "PBE0", "program": "dft", "in_general": "The crystal is relaxed with density functional theory in a plane-wave PAW code, using PBE0, a hybrid functional with a quarter of exact exchange, with spin. DFT starts from a learned potential's guess (PET-MAD or PET-OMat) where that lies near the starting structure, and from the starting structure too where the guess goes far. A few collinear magnetic orders are tried wherever a moment survives, and the relaxation keeps the starting symmetry unless such an order lowers it. All this is at 0 K, for perfectly ordered crystals, without zero-point energy, spin–orbit coupling, a Hubbard U or long-range dispersion forces. Here r²SCAN relaxes each crystal first and searches its magnetic orders. PBE0 then relaxes it again on a coarser k-mesh, and its energy is corrected to the usual mesh by the change that r²SCAN shows between the two. In HSE06, where we tested it, that leaves an error of about 2 meV per atom in an insulator, and up to 20 in a metal. Where both functionals give a crystal no moments and a gap of over 0.15 eV, and r²SCAN shows that the coarser mesh displaces its structure, that is corrected in the same way."}, "values": {"volume_Å3_per_atom": 11.58, "density_g_per_cm3": 2.66, "formation_energy_eV_per_atom": -2.646, "band_gap_eV": 8.17, "least_direct_gap_eV": 8.17, "magnetic_order": "none"}, "structure": {"cell": {"a": 11.044, "c": 17.096}, "sites": [["Li", "6a", 0, 0, 0.25], ["Ba", "6b", 0, 0, 0], ["B", "18e", 0.4311, 0, 0.25], ["B", "36f", 0.0662, 0.2702, 0.1896], ["O", "18e", 0.1734, 0, 0.25], ["O", "36f", 0.0163, 0.2675, 0.971], ["O", "36f", 0.1035, 0.5503, 0.7946]], "relaxed_in": "PBE0", "starting_structure": "a measured one from the Crystallography Open Database", "before_relaxation": {"space_group": "R-3c", "cell": {"a": 10.964, "c": 17.033}, "sites": [["Li", "6a", 0, 0, 0.25], ["Ba", "6b", 0, 0, 0], ["B", "18e", 0.4306, 0, 0.25], ["B", "36f", 0.0646, 0.268, 0.1887], ["O", "18e", 0.1716, 0, 0.25], ["O", "36f", 0.016, 0.2688, 0.9725], ["O", "36f", 0.1067, 0.5514, 0.7933]]}}, "measured": ["The calculation began from the structure of COD 4336051 (Wu et al., Inorganic Chemistry, 2013, doi:10.1021/ic4015465)."], "notes_on_the_results": {"notes": ["Relaxed LiBaB₉O₁₅: space group R-3c, 52 atoms in the primitive cell, 11.58 Å³ per atom, 2.66 g/cm³", "Neighbours: Li has 3 O at 1.92 Å [LiO₃ trigonal plane]. Ba has 12 O (6 at 2.91 and 6 at 3.10 Å). B1 has 4 O (2 at 1.46 and 2 at 1.47 Å). B2 has 3 O (2 at 1.35 and 1 at 1.40 Å). O1 has 2 B at 1.40 Å (120° apart) and 1 Li at 1.92 Å. O2 and O3 have 2 B at 1.35 to 1.47 Å (120 to 122° apart) and 1 Ba at 2.91 to 3.10 Å.", "Formation energy: −2.646 eV per atom, from bcc Li (space group Im-3m), bcc Ba (space group Im-3m), α-rhombohedral B (space group R-3m) and O₂ molecules.", "Magnetism: no moments.", "r²SCAN had relaxed the crystal to 11.50 Å³ per atom.", "Band gap (PBE0): 8.17 eV, direct, at Γ. On this structure r²SCAN's gap is 6.20 eV, and direct."]}, "run_times": {"this_calculation": ["The learned potential PET-MAD, first guess at the structure, which DFT may not use (52 atoms): 15 s on 4 vCPUs (AMD EPYC).", "r²SCAN single point, 3 runs (52 atoms): from 9 s (80 k-points) to 20 s (3×3×3 k-mesh, spin-polarised) on 16 vCPUs, summing to 38 s.", "r²SCAN single point (52 atoms, 9 k-points): 7 s on 4 vCPUs (AMD EPYC).", "r²SCAN relaxation (52 atoms, 3×3×3 k-mesh, 5 steps): 10 s on 16 vCPUs (AMD EPYC).", "PBE0 relaxation (52 atoms, 9 k-points, 6 steps): 2.1 min on 16 vCPUs (Intel Xeon).", "r²SCAN single point with band energies, 2 runs (52 atoms, 3×3×3 k-mesh): 7 s (bands at 3 k-points) and 12 s (bands at 27 k-points) on 16 vCPUs (AMD EPYC).", "PBE0 single point with band energies (52 atoms, 3×3×3 k-mesh, bands at 1 k-point): 52 s on 16 vCPUs (AMD EPYC).", "Together these used 67 vCPU-minutes."]}}